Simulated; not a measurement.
{"formula": "MnZrO3", "space_group": "R-3", "property": "electric field gradients and quadrupole couplings", "method": {"name": "r²SCAN+U (U = 1.7 eV on Mn)", "program": "dft", "known_error": "In our tests on 74 crystals, none a known magnet or with a U, 83 quadrupole couplings lay typically 10% from the measured ones, but small ones can be far off, and in four salts with nearly degenerate d orbitals Fe's Mössbauer splittings were mostly 1.6 to 3 times too large."}, "notes": ["The gradients are for atoms at rest. Vzz is the tensor's principal value of largest size. A coupling is the size of eQVzz/h, for the isotope's tabulated quadrupole moment Q (Stone, IAEA, INDC(NDS)-0833, 2021).", "The gradients are those of the magnetic state, whose order, uneven filling of the orbitals or slight distortion can give a site a gradient or an asymmetry that the structure's symmetry forbids. Where it makes a site's atoms differ, the largest is given. An NQR line leaves out the hyperfine field of that order, which would split it.", "The remaining notes are on the crystal's structure and ground state.", "In our tests on oxides of divalent Mn or Ni, the gap in r²SCAN with a U was mostly too narrow, by up to 1.8 eV.", "r²SCAN+U can choose the wrong magnetic order, or give one to a crystal that really has none."], "caution": "Some of these results are doubtful; see the notes after them.", "structure": {"cell": {"a": 5.44, "c": 14.436}, "sites": [["Mn", "6c", 0, 0, 0.14], ["Zr", "6c", 0, 0, 0.3551], ["O", "18f", 0.0142, 0.3064, 0.2534]], "relaxed_in": "r²SCAN+U (U = 1.7 eV on Mn)", "starting_structure": "a calculated one from the Materials Project"}, "values": {"sites": {"Mn": {"Vzz_1e21_V_per_m2": 1.8, "asymmetry": 0.0, "Vzz_axis": "along c", "isotope": "55Mn", "quadrupole_coupling_size_MHz": 14.3, "highest_NQR_line_MHz": 4.3}, "Zr": {"Vzz_1e21_V_per_m2": 6.92, "asymmetry": 0.0, "isotope": "91Zr", "quadrupole_coupling_size_MHz": 29.5, "highest_NQR_line_MHz": 8.84}, "O": {"Vzz_1e21_V_per_m2": -2.13, "asymmetry": 0.85, "isotope": "17O", "quadrupole_coupling_size_MHz": 1.32, "highest_NQR_line_MHz": 0.358}}}, "ground_state": {"method": "r²SCAN+U", "program": "dft", "energy_above_hull_meV_per_atom": 40, "magnetic_order": "antiferromagnetic"}, "notes_on_the_results": {"notes": ["By Löwdin's projections, Mn's d orbitals hold 5.21 electrons, and dxy + dx²−y² − (dxz + dyz)/2 − dz² is 0.00, with z along the axis of Vzz. These counts move charge from anions to cations, so they compare only between sites with like neighbours, and to about 0.03 electron. A positive imbalance makes Vzz more positive, but uneven p orbitals, which aren't counted, often outweigh it.", "Where the asymmetry is near 1, Vzz's sign and axis say little.", "The remaining notes are on the crystal's structure and ground state.", "Another structure of this formula, one from the Materials Project in space group R3c, lies 12 meV per atom below the crystal."]}, "run_times": {"this_property": ["r²SCAN+U single point with electric field gradients (10 atoms, 7×7×7 k-mesh, spin-polarised): 20 s on 16 vCPUs (AMD EPYC).", "r²SCAN+U single point (10 atoms, 7×7×7 k-mesh, spin-polarised): 21 s on 16 vCPUs (AMD EPYC).", "Together these used 11 vCPU-minutes."]}}